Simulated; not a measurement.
{"formula": "KNa2NiO2", "space_group": "P2_1/c", "property": "electric field gradients and quadrupole couplings", "method": {"name": "r²SCAN", "program": "our DFT code", "known_error": "In our tests on 74 crystals, none a known magnet or with a U, 83 quadrupole couplings lay typically 10% from the measured ones, but small ones can be far off, and in four salts with nearly degenerate d orbitals Fe's Mössbauer splittings were mostly 1.6 to 3 times too large."}, "notes": ["The gradients are for atoms at rest. Vzz is the tensor's principal value of largest size. A coupling is the size of eQVzz/h, for the isotope's tabulated quadrupole moment Q (Stone, IAEA, INDC(NDS)-0833, 2021). A site's number counts its element's sites in the structure's order.", "The gradient at Ni is less sure than the known error says. In our repeats of gradients over 0.3 × 10²¹ V/m² that passed our other checks, our DFT code's and VASP's sizes differed by over a quarter at 17 of 48 sites of Ni and 12 of 44 of Ir, against 4% of all others.", "The gradients are those of the magnetic state, whose order, uneven filling of the orbitals or slight distortion can give a site a gradient or an asymmetry that the structure's symmetry forbids. Where it makes a site's atoms differ, the largest is given. An NQR line leaves out the hyperfine field of that order, which would split it.", "The remaining notes are on the crystal's structure and ground state.", "r²SCAN can choose the wrong magnetic order, or give one to a crystal that really has none."], "caution": "Some of these results are doubtful; see the notes after them.", "structure": {"cell": {"a": 5.752, "b": 12.409, "c": 6.253, "beta": 117.91}, "sites": [["K", "4e", 0.1227, 0.129, 0.3096], ["Na", "4e", 0.4377, 0.7465, 0.7119], ["Na", "4e", 0.4835, 0.0019, 0.7641], ["Ni", "4e", 0.0026, 0.1233, 0.7611], ["O", "4e", 0.3384, 0.6135, 0.9285], ["O", "4e", 0.3444, 0.1377, 0.9503]], "relaxed_in": "r²SCAN", "starting_structure": "a calculated one from the Materials Project"}, "values": {"sites": {"K": {"Vzz_1e21_V_per_m2": 1.05, "asymmetry": 0.42, "isotope": "39K", "quadrupole_coupling_size_MHz": 1.54, "highest_NQR_line_MHz": 0.791}, "Na1": {"Vzz_1e21_V_per_m2": 1.64, "asymmetry": 0.58, "Vzz_axis": "at 77° to its shortest bond (to O)", "isotope": "23Na", "quadrupole_coupling_size_MHz": 4.13, "highest_NQR_line_MHz": 2.18}, "Na2": {"Vzz_1e21_V_per_m2": 1.7, "asymmetry": 0.34, "Vzz_axis": "at 67° to its shortest bond (to O)", "isotope": "23Na", "quadrupole_coupling_size_MHz": 4.27, "highest_NQR_line_MHz": 2.17}, "Ni": {"Vzz_1e21_V_per_m2": 17.0, "asymmetry": 0.97, "isotope": "61Ni", "quadrupole_coupling_size_MHz": 66.6, "highest_NQR_line_MHz": 38.2}, "O1": {"Vzz_1e21_V_per_m2": -3.76, "asymmetry": 0.07, "isotope": "17O", "quadrupole_coupling_size_MHz": 2.33, "highest_NQR_line_MHz": 0.698}, "O2": {"Vzz_1e21_V_per_m2": -3.83, "asymmetry": 0.17, "isotope": "17O", "quadrupole_coupling_size_MHz": 2.37, "highest_NQR_line_MHz": 0.707}}}, "ground_state": {"method": "r²SCAN", "program": "our DFT code", "energy_above_hull_meV_per_atom": 21, "magnetic_order": "antiferromagnetic"}, "notes_on_the_results": {"notes": ["Where the asymmetry is near 1, Vzz's sign and axis say little.", "The remaining notes are on the crystal's structure and ground state.", "The crystal's relaxation began in space group Cmce with 24 atoms in the primitive cell, and didn't keep that symmetry.", "The pattern of the opposed spins is in doubt, since the order that was lowest in rougher runs seems to lack a change of structure by which the ground state gained.", "Without a U, the gap in r²SCAN of a compound with moments on an open d shell can be several times too narrow."]}, "run_times": {"this_property": ["Our DFT code, r²SCAN single point with electric field gradients (48 atoms, 64 k-points, spin-polarised): 7.2 min on 16 vCPUs (AMD EPYC)."]}}